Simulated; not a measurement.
{"formula": "Ba4O3", "space_group": "P-43m", "property": "Bader charges", "method": {"name": "r²SCAN+rVV10, with Bader's analysis of the density", "program": "our DFT code", "known_error": "In our tests on over 100 crystals, our DFT code's and VASP's mean charges of an element differed by 0.01 e in the median, and by about 0.3 e at most, in perchlorates, where our DFT code's match a calculation with all the electrons."}, "notes": ["A Bader charge is not an oxidation state: in a salt it's usually smaller, and in an alloy it also counts how the atoms share the space.", "Our own script averages the atoms' charges, and gives any maximum of the density on a bond between two like atoms of a non-metal or metalloid to those atoms."], "caution": "The crystal's structure or ground state is in some doubt; see the notes after the results.", "values": {"mean_charges_e": {"Ba": 1.18, "O": -1.48}, "mean_basin_volumes_Å3": {"Ba": 36.9, "O": 21.4}, "electrons_outside_the_atoms_per_formula_unit": 0.29}, "structure": {"cell": {"a": 6.029}, "sites": [["Ba", "4e", 0.2673, 0.2673, 0.2673], ["O", "3c", 0, 0.5, 0.5]], "relaxed_in": "r²SCAN+rVV10", "starting_structure": "a calculated one from the Alexandria database"}, "ground_state": {"method": "r²SCAN+rVV10", "program": "our DFT code", "energy_above_hull_meV_per_atom": 123, "magnetic_order": "none"}, "notes_on_the_results": {"notes": ["The density has maxima away from the nuclei, whose 0.29 electrons per formula unit belong to no atom.", "The basins leave out 3% of the cell, where the density is under 0.001 electrons per bohr³ or belongs to no atom.", "The remaining notes are on the crystal's structure and ground state.", "Another structure of this formula, one from Alexandria in space group R-3m, lies 79 meV per atom below the crystal.", "In r²SCAN+rVV10, a gap as narrow as this crystal's is often half the real one, or less."]}, "run_times": {"this_property": ["Our DFT code, r²SCAN+rVV10 single point with Bader charges (7 atoms, 256 k-points): 14 s on 4 vCPUs (AMD EPYC)."]}}